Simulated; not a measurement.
{"formula": "C11H11ClN4O2", "space_group": "Cc", "property": "band gap", "method": {"name": "HSE06, without phonons or spin–orbit coupling, but for the values that name the coupling", "program": "dft", "known_error": "In our tests on crystals of molecules or rare-gas atoms, HSE06's gap was 2 to 4.6 eV narrower than our G₀W₀'s and 3.8 narrower than one measured band gap, though 0.3 above one edge of absorption."}, "notes": ["HSE06's band edges were sought on its k-mesh, at points where the ground state's bands lie at or near their edges, and where its own levels pointed to a narrower gap. So a place that symmetry doesn't fix is usually taken from those bands, and is only rough.", "Coordinates of k are in the reciprocal axes of the conventional cell."], "structure": {"cell": {"a": 12.702, "b": 7.639, "c": 11.716, "beta": 102.71}, "sites": [["C", "4a", 0, 0.0071, 0], ["C", "4a", 0.004, 0.1144, 0.5908], ["C", "4a", 0.0471, 0.0352, 0.4064], ["C", "4a", 0.0552, 0.2738, 0.5884], ["C", "4a", 0.0965, 0.1971, 0.4067], ["C", "4a", 0.103, 0.3177, 0.4962], ["C", "4a", 0.2454, 0.1933, 0.0608], ["C", "4a", 0.2573, 0.3352, 0.8684], ["C", "4a", 0.3173, 0.2808, 0.7759], ["C", "4a", 0.3383, 0.0674, 0.9157], ["C", "4a", 0.4313, 0.1944, 0.4347], ["H", "4a", 0.0447, 0.0563, 0.8359], ["H", "4a", 0.0557, 0.3673, 0.6581], ["H", "4a", 0.1425, 0.4424, 0.4937], ["H", "4a", 0.1644, 0.2481, 0.048], ["H", "4a", 0.171, 0.3523, 0.8309], ["H", "4a", 0.2442, 0.0596, 0.0924], ["H", "4a", 0.2894, 0.4594, 0.908], ["H", "4a", 0.301, 0.2722, 0.1254], ["H", "4a", 0.4067, 0.0434, 0.7699], ["H", "4a", 0.4092, 0.3264, 0.5769], ["H", "4a", 0.4651, 0.417, 0.1617], ["O", "4a", 0.3276, 0.3653, 0.691], ["O", "4a", 0.4699, 0.1833, 0.3463], ["N", "4a", 0.2771, 0.1914, 0.95], ["N", "4a", 0.3582, 0.1183, 0.8083], ["N", "4a", 0.3698, 0.0724, 0.4765], ["N", "4a", 0.4464, 0.3367, 0.5083], ["Cl", "4a", 0.1487, 0.2517, 0.2857]], "relaxed_in": "r²SCAN+rVV10", "starting_structure": "a measured one from the Crystallography Open Database"}, "values": {"band_gap_eV": 4.09, "gap_type": "indirect, but nearly direct", "valence_top_at": "zone-boundary point k = (0.5, 0.5, 0)", "conduction_bottom_at": "near k = (0.06, 0.61, −0.06)", "least_direct_gap_eV": 4.1, "least_direct_gap_at": "zone-boundary point k = (0.5, 0.5, −0.5)", "band_gap_with_spin_orbit_eV": 4.09}, "ground_state": {"method": "r²SCAN+rVV10", "program": "dft", "energy_above_hull_meV_per_atom": 218, "band_gap_eV": 3.3, "magnetic_order": "none"}, "notes_on_the_results": {"notes": ["At their nearest, the two edges' k-points lie 0.25 Å⁻¹ apart.", "Spin–orbit coupling doesn't change the gap in r²SCAN on this structure, and so is taken not to change HSE06's."]}, "run_times": {"this_property": ["HSE06 single point with band energies (58 atoms, 15 k-points, bands at 6 k-points): 2.5 min on 16 vCPUs (Intel Xeon).", "r²SCAN single point, 2 runs (58 atoms): 21 s (18 k-points) and 35 s (75 k-points) on 16 vCPUs (Intel Xeon).", "r²SCAN single point with band energies, 2 runs (58 atoms, 18 k-points): 25 s (bands at 56 k-points) and 39 s (bands at 38 k-points) on 16 vCPUs.", "r²SCAN+SOC single point with band energies (58 atoms, 18 k-points, with a search for the band edges over many further k-points): 78 s on 16 vCPUs (AMD EPYC).", "Together these used 92 vCPU-minutes.", "Of these, the runs added for a study of the band edges with spin–orbit coupling (methods run: r²SCAN, r²SCAN+SOC) used 53 vCPU-minutes.", "A calculation may also rest on runs that weren't added for it."]}}